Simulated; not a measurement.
{"material": "monolayer arsenene on MoSi₂(110)", "family": "contacts to monolayer semiconductors", "design": {"channel": "arsenene", "contact": "MoSi2", "face": null}, "system": "monolayer arsenene on MoSi₂(110)", "channel": "arsenene", "contact": "MoSi₂", "contact_structure": "C11b", "contact_face": "(110)", "method": "One unstrained sheet on a slab of the contact, relaxed in r²SCAN+rVV10 by our DFT code, with 0.1 eV of Gaussian smearing, from a structure that the learned potential PET-MAD had chosen and relaxed. The free sheet's HSE06 band edges, with spin–orbit shifts from r²SCAN in VASP, are placed by the electrostatic potential at the sheet's innermost atoms. The values are the cells' weighted mean.", "check_against_measurements": {"summary": "Against published spectra of 18 monolayers on clean conductors (such as those of Bruix et al.), hole barriers were 0.20 eV off (root mean square, and 0.64 at worst), and the change from one channel to another 0.13 eV off, while three monolayer transistors' electron barriers (Xing et al. and Liu et al.) were 0.16 to 0.63 eV under the calculated ones. The change from one contact to another is much less sure: in those spectra it was 0.23 eV off, no better than predicting no change (0.20), and in devices, mostly of thicker flakes that were calculated as one sheet, it was 0.34 eV off against 0.42, a gain that rests on one laboratory's series, with only 5 of 14 large calculated changes measured at half their size or more. One more measured contact gave no result, as its relaxation didn't settle. A later comparison, with one spectrum each of MoSSe, WSSe, PtTe₂, phosphorene, arsenene and PbI₂ (such as that of Sakano et al.), was worse: their hole barriers were 0.38 eV off (0.73 for phosphorene), and a change of channel 0.41 eV, against 0.73 for predicting none. Beyond those, only the dichalcogenides of Mo and W, PtSe₂, InSe and GaSe were compared. The other properties, the metallic compounds and most of the other contacts weren't.", "properties": {"electron barrier": {"bar": "missed, with an error of 0.23 eV in a change of contact in spectra, against 0.20 for predicting no change, though it met the bar in devices and, over all the spectra, for a change of channel", "least_change_taken_as_resolved": "0.45 eV"}, "hole barrier": {"bar": "missed, with an error of 0.23 eV in a change of contact in spectra, against 0.20 for predicting no change, though it met the bar in devices and, over all the spectra, for a change of channel", "least_change_taken_as_resolved": "0.45 eV"}}, "failed": {"a barrier's change between two contacts, against spectra": "an error in a change of 0.23 eV, against a bar of 0.40 and 0.20 for predicting no change, though it beat that against devices"}}, "limits": "This is an ideal, clean and static contact to an undoped sheet, unlike a metal that is evaporated straight onto one. The free sheet's edges are moved rigidly, which leaves out the contact's screening of the gap and the mixing of their states. Barriers read from transistors can be far lower. Only pure Fe, Co and Ni have spin, and no charge density wave is looked for, though a contact's free top layer can relax into one. The sheet can shift one thin slab's work function by up to about 0.3 eV.", "caution": "Some of these results are doubtful; see the notes after them.", "definitions": "The electron barrier is the sheet's conduction edge less the Fermi level, and the hole barrier the Fermi level less its valence edge. The spacing is between the two facing planes of atoms. The work of separation parts the two without letting either relax.", "free_sheet": {"structure": "buckled honeycomb", "lattice_A": [3.559, 3.559], "ionisation_energy_eV": 5.683, "electron_affinity_eV": 3.578}, "values": {"electron_barrier_eV": 0.753, "hole_barrier_eV": 1.352, "work_function_of_slab_underside_eV": 4.214, "vacuum_level_change_on_adding_sheet_eV": 0.185, "rigid_work_of_separation_J_per_m2": 1.355, "spacing_between_outer_planes_A": 2.477}, "cells": [{"contact_thickness": "4 planes", "contact_strains": [0.0442, 0.0416], "area_A2": 76.8, "weight": 0.5, "values": {"electron_barrier_eV": 0.769, "hole_barrier_eV": 1.336, "work_function_of_slab_underside_eV": 4.215, "vacuum_level_change_on_adding_sheet_eV": 0.203, "rigid_work_of_separation_J_per_m2": 1.349, "spacing_between_outer_planes_A": 2.472}, "largest_force_eV_per_A": 0.019, "structure_from_learned_potential": {"cell_A": [[-1.78, 9.248, 0.0], [-7.119, -6.165, 0.0], [0.0, 0.0, 24.866]], "symbols": ["As", "As", "As", "As", "As", "As", "As", "As", "As", "As", "As", "As", "As", "As", "Mo", "Mo", "Mo", "Mo", "Si", "Si", "Si", "Si", "Si", "Si", "Si", "Si", "Mo", "Mo", "Mo", "Mo", "Si", "Si", "Si", "Si", "Si", "Si", "Si", "Si", "Mo", "Mo", "Mo", "Mo", "Si", "Si", "Si", "Si", "Si", "Si", "Si", "Si", "Mo", "Mo", "Mo", "Mo", "Si", "Si", "Si", "Si", "Si", "Si", "Si", "Si"], "positions_A": [[-9.4, 0.708, 16.298], [-7.466, 1.696, 17.381], [-11.159, 3.864, 16.397], [-9.29, 5.039, 17.506], [-7.813, 3.728, 16.006], [-5.968, 4.714, 17.403], [-9.418, 7.119, 16.083], [-7.409, 8.024, 17.207], [-3.881, 3.813, 16.449], [-2.15, 4.922, 17.795], [-5.634, 6.746, 16.05], [-4.021, 7.873, 17.678], [-7.25, 10.201, 16.036], [-5.76, 11.062, 17.866], [-0.87, 4.558, 13.604], [-4.53, 1.508, 13.602], [0.053, 0.033, 13.609], [-3.563, -3.013, 13.596], [-2.676, 6.709, 13.73], [-6.14, 3.66, 13.554], [-1.854, 2.03, 13.615], [-5.375, -1.027, 13.541], [-2.6, -0.492, 13.61], [-6.176, -3.586, 13.58], [-3.529, 4.068, 13.753], [-7.188, 0.952, 13.571], [-6.229, 0.0, 11.412], [-2.67, 3.082, 11.412], [-7.119, 4.624, 11.412], [-1.78, -1.541, 11.412], [-8.019, 2.067, 11.434], [-4.459, 5.149, 11.434], [-7.129, -2.557, 11.434], [-3.57, 0.526, 11.434], [-0.88, 1.016, 11.434], [-4.439, -2.067, 11.434], [-1.77, 5.64, 11.434], [-5.329, 2.557, 11.434], [-4.449, 1.541, 9.225], [-0.89, 4.624, 9.225], [-3.559, -3.082, 9.225], [0.0, 0.0, 9.225], [-6.239, 3.608, 9.179], [-2.68, 6.691, 9.179], [-5.349, -1.016, 9.179], [-1.79, 2.067, 9.179], [-6.219, -3.608, 9.179], [-2.659, -0.526, 9.179], [-7.109, 1.016, 9.179], [-3.549, 4.098, 9.179], [-2.67, 3.082, 7.076], [-6.229, 0.0, 7.076], [-1.78, -1.541, 7.076], [-5.339, -4.624, 7.076], [-4.459, 5.149, 7.0], [-8.019, 2.067, 7.0], [-3.57, 0.526, 7.0], [-7.129, -2.557, 7.0], [-4.439, -2.067, 7.0], [-0.88, 1.016, 7.0], [-5.329, 2.557, 7.0], [-1.77, 5.64, 7.0]]}, "structure_after_dft": {"cell_A": [[-1.78, 9.248, 0.0], [-7.119, -6.165, 0.0], [0.0, 0.0, 24.866]], "symbols": ["As", "As", "As", "As", "As", "As", "As", "As", "As", "As", "As", "As", "As", "As", "Mo", "Mo", "Mo", "Mo", "Si", "Si", "Si", "Si", "Si", "Si", "Si", "Si", "Mo", "Mo", "Mo", "Mo", "Si", "Si", "Si", "Si", "Si", "Si", "Si", "Si", "Mo", "Mo", "Mo", "Mo", "Si", "Si", "Si", "Si", "Si", "Si", "Si", "Si", "Mo", "Mo", "Mo", "Mo", "Si", "Si", "Si", "Si", "Si", "Si", "Si", "Si"], "positions_A": [[-9.33, 0.728, 16.27], [-7.374, 1.739, 17.341], [-11.019, 3.927, 16.079], [-9.247, 5.038, 17.466], [-7.733, 3.76, 15.935], [-5.897, 4.753, 17.391], [-9.351, 7.134, 16.091], [-7.383, 8.06, 17.24], [-3.831, 3.89, 16.403], [-2.084, 4.939, 17.764], [-5.616, 6.8, 16.064], [-3.966, 7.93, 17.568], [-7.2, 10.189, 15.98], [-5.608, 11.079, 17.695], [-0.84, 4.587, 13.618], [-4.544, 1.483, 13.598], [0.051, 0.033, 13.615], [-3.574, -3.017, 13.603], [-2.679, 6.693, 13.775], [-6.111, 3.643, 13.588], [-1.862, 2.05, 13.715], [-5.361, -1.037, 13.559], [-2.616, -0.501, 13.648], [-6.188, -3.575, 13.608], [-3.527, 4.12, 13.834], [-7.204, 0.95, 13.588], [-6.229, 0.0, 11.43], [-2.67, 3.082, 11.43], [-7.119, 4.624, 11.43], [-1.78, -1.541, 11.43], [-8.019, 2.067, 11.456], [-4.459, 5.149, 11.456], [-7.129, -2.557, 11.456], [-3.57, 0.526, 11.456], [-0.88, 1.016, 11.456], [-4.439, -2.067, 11.456], [-1.77, 5.64, 11.456], [-5.329, 2.557, 11.456], [-4.449, 1.541, 9.228], [-0.89, 4.624, 9.228], [-3.559, -3.082, 9.228], [0.0, 0.0, 9.228], [-6.239, 3.608, 9.198], [-2.68, 6.691, 9.198], [-5.349, -1.016, 9.198], [-1.79, 2.067, 9.198], [-6.219, -3.608, 9.198], [-2.659, -0.526, 9.198], [-7.109, 1.016, 9.198], [-3.549, 4.098, 9.198], [-2.67, 3.082, 7.088], [-6.229, 0.0, 7.088], [-1.78, -1.541, 7.088], [-5.339, -4.624, 7.088], [-4.459, 5.149, 7.013], [-8.019, 2.067, 7.013], [-3.57, 0.526, 7.013], [-7.129, -2.557, 7.013], [-4.439, -2.067, 7.013], [-0.88, 1.016, 7.013], [-5.329, 2.557, 7.013], [-1.77, 5.64, 7.013]]}}, {"contact_thickness": "5 planes", "contact_strains": [0.0442, 0.0416], "area_A2": 76.8, "weight": 0.5, "values": {"electron_barrier_eV": 0.738, "hole_barrier_eV": 1.367, "work_function_of_slab_underside_eV": 4.213, "vacuum_level_change_on_adding_sheet_eV": 0.166, "rigid_work_of_separation_J_per_m2": 1.362, "spacing_between_outer_planes_A": 2.482}, "largest_force_eV_per_A": 0.024, "structure_from_learned_potential": {"cell_A": [[-1.78, 9.248, 0.0], [-7.119, -6.165, 0.0], [0.0, 0.0, 27.097]], "symbols": ["As", "As", "As", "As", "As", "As", "As", "As", "As", "As", "As", "As", "As", "As", "Mo", "Mo", "Mo", "Mo", "Si", "Si", "Si", "Si", "Si", "Si", "Si", "Si", "Mo", "Mo", "Mo", "Mo", "Si", "Si", "Si", "Si", "Si", "Si", "Si", "Si", "Mo", "Mo", "Mo", "Mo", "Si", "Si", "Si", "Si", "Si", "Si", "Si", "Si", "Mo", "Mo", "Mo", "Mo", "Si", "Si", "Si", "Si", "Si", "Si", "Si", "Si", "Mo", "Mo", "Mo", "Mo", "Si", "Si", "Si", "Si", "Si", "Si", "Si", "Si"], "positions_A": [[-9.389, 0.719, 18.529], [-7.45, 1.703, 19.609], [-11.141, 3.884, 18.628], [-9.273, 5.054, 19.742], [-7.802, 3.735, 18.24], [-5.961, 4.726, 19.64], [-9.408, 7.131, 18.315], [-7.397, 8.036, 19.435], [-3.871, 3.831, 18.692], [-2.136, 4.936, 20.03], [-5.628, 6.752, 18.278], [-4.015, 7.888, 19.9], [-7.23, 10.214, 18.263], [-5.746, 11.075, 20.097], [-0.869, 4.559, 15.832], [-4.531, 1.507, 15.828], [0.051, 0.033, 15.837], [-3.564, -3.013, 15.823], [-2.674, 6.706, 15.965], [-6.137, 3.659, 15.792], [-1.856, 2.028, 15.858], [-5.374, -1.028, 15.778], [-2.601, -0.492, 15.848], [-6.177, -3.584, 15.818], [-3.527, 4.059, 16.006], [-7.186, 0.955, 15.809], [-6.229, 0.0, 13.644], [-2.67, 3.082, 13.644], [-7.119, 4.624, 13.644], [-1.78, -1.541, 13.644], [-8.019, 2.067, 13.663], [-4.459, 5.149, 13.663], [-7.129, -2.557, 13.663], [-3.57, 0.526, 13.663], [-0.88, 1.016, 13.663], [-4.439, -2.067, 13.663], [-1.77, 5.64, 13.663], [-5.329, 2.557, 13.663], [-4.449, 1.541, 11.432], [-0.89, 4.624, 11.432], [-3.559, -3.082, 11.432], [0.0, 0.0, 11.432], [-6.239, 3.608, 11.426], [-2.68, 6.691, 11.426], [-5.349, -1.016, 11.426], [-1.79, 2.067, 11.426], [-6.219, -3.608, 11.426], [-2.659, -0.526, 11.426], [-7.109, 1.016, 11.426], [-3.549, 4.098, 11.426], [-2.67, 3.082, 9.228], [-6.229, 0.0, 9.228], [-1.78, -1.541, 9.228], [-5.339, -4.624, 9.228], [-4.459, 5.149, 9.185], [-8.019, 2.067, 9.185], [-3.57, 0.526, 9.185], [-7.129, -2.557, 9.185], [-4.439, -2.067, 9.185], [-0.88, 1.016, 9.185], [-5.329, 2.557, 9.185], [-1.77, 5.64, 9.185], [-0.89, 4.624, 7.081], [-4.449, 1.541, 7.081], [0.0, 0.0, 7.081], [-3.559, -3.082, 7.081], [-2.68, 6.691, 7.0], [-6.239, 3.608, 7.0], [-1.79, 2.067, 7.0], [-5.349, -1.016, 7.0], [-2.659, -0.526, 7.0], [-6.219, -3.608, 7.0], [-3.549, 4.098, 7.0], [-7.109, 1.016, 7.0]]}, "structure_after_dft": {"cell_A": [[-1.78, 9.248, 0.0], [-7.119, -6.165, 0.0], [0.0, 0.0, 27.097]], "symbols": ["As", "As", "As", "As", "As", "As", "As", "As", "As", "As", "As", "As", "As", "As", "Mo", "Mo", "Mo", "Mo", "Si", "Si", "Si", "Si", "Si", "Si", "Si", "Si", "Mo", "Mo", "Mo", "Mo", "Si", "Si", "Si", "Si", "Si", "Si", "Si", "Si", "Mo", "Mo", "Mo", "Mo", "Si", "Si", "Si", "Si", "Si", "Si", "Si", "Si", "Mo", "Mo", "Mo", "Mo", "Si", "Si", "Si", "Si", "Si", "Si", "Si", "Si", "Mo", "Mo", "Mo", "Mo", "Si", "Si", "Si", "Si", "Si", "Si", "Si", "Si"], "positions_A": [[-9.332, 0.72, 18.503], [-7.377, 1.734, 19.566], [-11.03, 3.928, 18.373], [-9.238, 5.04, 19.704], [-7.749, 3.749, 18.158], [-5.903, 4.747, 19.614], [-9.354, 7.135, 18.318], [-7.383, 8.06, 19.464], [-3.832, 3.886, 18.637], [-2.081, 4.93, 20.001], [-5.619, 6.795, 18.289], [-3.968, 7.928, 19.804], [-7.199, 10.188, 18.203], [-5.631, 11.08, 19.944], [-0.84, 4.582, 15.846], [-4.542, 1.487, 15.822], [0.053, 0.034, 15.838], [-3.574, -3.016, 15.828], [-2.684, 6.702, 16.002], [-6.104, 3.651, 15.818], [-1.871, 2.043, 15.937], [-5.36, -1.034, 15.787], [-2.604, -0.497, 15.875], [-6.188, -3.577, 15.835], [-3.521, 4.108, 16.063], [-7.204, 0.944, 15.817], [-6.229, 0.0, 13.658], [-2.67, 3.082, 13.658], [-7.119, 4.624, 13.658], [-1.78, -1.541, 13.658], [-8.019, 2.067, 13.681], [-4.459, 5.149, 13.681], [-7.129, -2.557, 13.681], [-3.57, 0.526, 13.681], [-0.88, 1.016, 13.681], [-4.439, -2.067, 13.681], [-1.77, 5.64, 13.681], [-5.329, 2.557, 13.681], [-4.449, 1.541, 11.44], [-0.89, 4.624, 11.44], [-3.559, -3.082, 11.44], [0.0, 0.0, 11.44], [-6.239, 3.608, 11.445], [-2.68, 6.691, 11.445], [-5.349, -1.016, 11.445], [-1.79, 2.067, 11.445], [-6.219, -3.608, 11.445], [-2.659, -0.526, 11.445], [-7.109, 1.016, 11.445], [-3.549, 4.098, 11.445], [-2.67, 3.082, 9.228], [-6.229, 0.0, 9.228], [-1.78, -1.541, 9.228], [-5.339, -4.624, 9.228], [-4.459, 5.149, 9.197], [-8.019, 2.067, 9.197], [-3.57, 0.526, 9.197], [-7.129, -2.557, 9.197], [-4.439, -2.067, 9.197], [-0.88, 1.016, 9.197], [-5.329, 2.557, 9.197], [-1.77, 5.64, 9.197], [-0.89, 4.624, 7.094], [-4.449, 1.541, 7.094], [0.0, 0.0, 7.094], [-3.559, -3.082, 7.094], [-2.68, 6.691, 7.01], [-6.239, 3.608, 7.01], [-1.79, 2.067, 7.01], [-5.349, -1.016, 7.01], [-2.659, -0.526, 7.01], [-6.219, -3.608, 7.01], [-3.549, 4.098, 7.01], [-7.109, 1.016, 7.01]]}}], "notes_on_the_results": {"notes": ["the sheet is chemically bound, by over 1 J/m², so mixed states may lie in its gap, and the barriers only say where the free sheet's edges would lie"]}, "run_times": ["starting structure from the learned potential PET-MAD, 2 runs (62 to 74 atoms): 37 to 44 s each on 16 vCPUs (Intel Xeon).", "r²SCAN+rVV10 relaxation in our DFT code, 2 runs (62 to 74 atoms): 241 s each on 16 vCPUs (AMD EPYC).", "r²SCAN+rVV10 single point in our DFT code (62 atoms): 122 s on 16 vCPUs (AMD EPYC).", "r²SCAN+rVV10 single points on the whole and its two parts in our DFT code, 2 runs (62 to 74 atoms): 50 to 51 s each on 16 vCPUs (AMD EPYC).", "r²SCAN+rVV10 single point in our DFT code (74 atoms): 105 s on 60 vCPUs (AMD EPYC)."]}